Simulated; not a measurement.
{"formula": "Na2Os4O7(SeO3)4", "space_group": "P-1", "property": "relaxed structure and formation energy", "method": {"name": "r²SCAN", "program": "dft", "known_error": "On oxides and halides in our tests, it missed measured formation enthalpies by 0.07 eV per atom and volumes by 1% on average. Its competing phases and elements may have used any of our builds. Put on one zero, their energies agreed within 0.13 meV per atom in nine of ten, but about one magnetic run in fifty ended in another state."}, "notes": ["A learned potential took the relaxation's first steps, and DFT finished it. No distortion of lower symmetry was looked for, except any that an order of spins or orbitals brings, so the crystal may be unstable against one.", "The values with spin–orbit coupling rest on a further run, with no atom moved and the spins started along c. All the others leave it out.", "The hull is built from a list of measured and predicted phases of these elements, in the same method. Most of those were relaxed by a learned potential and then loosely by DFT, which in a few left the potential's cell as it was.", "In our tests the cohesive energies of 22 transition metals missed by 0.4 eV per atom on average, and a compound carries its elements' errors in proportion.", "A label such as Os1 counts that element's sites, in the structure's order.", "The formation energy is relative to bcc Na, hcp Os, trigonal Se and O₂ molecules.", "Our list of phases has no other structure of this formula, so none was compared.", "Its gap is called direct or indirect in the zone of the magnetic cell, which is twice as large as the crystal's primitive cell and folds its bands.", "The magnetic orders were compared without spin–orbit coupling, which is strong on Os, and can change which is lowest.", "r²SCAN can choose the wrong magnetic order, or give one to a crystal that really has none."], "caution": "Some of these results are doubtful; see the notes after them.", "values": {"formation_energy_eV_per_atom": -1.098, "energy_above_hull_meV_per_atom": 0, "cohesive_energy_eV_per_atom": 4.5, "band_gap_eV": 0.32, "gap_is_direct": false, "least_direct_gap_eV": 0.57, "density_g_per_cm3": 6.21, "volume_Å3_per_atom": 13.16, "magnetic_order": "antiferromagnetic", "kind_of_order_is_decided_in_this_method": true, "net_moment_μB_per_formula_unit": 0.0, "formation_energy_with_spin_orbit_eV_per_atom": -1.101, "band_gap_with_spin_orbit_eV": 0.23, "dimensions_of_bonding": 3, "is_polar": false, "nearest_neighbours_Å": {"Se–O": 1.65, "Os–O": 1.85, "Na–O": 2.34}, "neighbours": {"Na": "10 O (6 at 2.34 to 2.60 and 4 at 3.15 to 3.26 Å) [1 more O at 3.49 Å]", "Os1 and Os2": "6 O at 1.85 to 2.06 Å [OsO₆ octahedron, uneven bonds, angles 83 to 97°]", "Se1 and Se2": "3 O at 1.65 to 1.77 Å [SeO₃ trigonal pyramid]", "O1, O2, O9 and O10": "2 Os at 1.85 to 1.89 Å (175 to 180° apart)", "O3 and O6": "1 Se at 1.72 to 1.75 Å and 1 Os at 2.00 to 2.02 Å (Se–O–Os 119 to 131°)", "O4": "1 Se at 1.73 Å, 1 Os at 2.04 Å (Se–O–Os 121°) and 1 Na at 2.35 Å", "O5": "1 Se at 1.77 Å, 1 Os at 1.98 Å (Se–O–Os 129°) and 1 Na at 3.15 Å", "O7": "1 Se at 1.72 Å, 1 Os at 2.06 Å (Se–O–Os 131°) and 2 Na at 2.58 and 2.60 Å", "O8": "1 Se at 1.65 Å and 3 Na (1 at 2.34, 1 at 2.39 and 1 at 2.41 Å)"}, "shortest_distances_of_other_pairs_Å": {"Na–Na": 3.2, "Na–Se": 3.28, "Os–Os": 3.7, "Na–Os": 3.73}, "lowest_mixture_of_other_formulas": [{"formula": "Os2O5", "space_group": "C2/c", "share_of_atoms": 0.483, "formation_energy_eV_per_atom": -1.088, "structure_is_from": "OQMD"}, {"formula": "Na2Se2O5", "space_group": "C2/c", "share_of_atoms": 0.31, "formation_energy_eV_per_atom": -1.3, "structure_is_by_analogy": true}, {"formula": "SeO2", "space_group": "P4_2/mbc", "share_of_atoms": 0.207, "formation_energy_eV_per_atom": -0.705, "structure_is_from": "the Materials Project"}], "energy_above_that_mixture_meV_per_atom": -24}, "structure": {"cell": {"a": 3.76, "b": 9.94, "c": 10.733, "alpha": 105.97, "beta": 89.96, "gamma": 98}, "sites": [["Na", "2i", 0.2893, 0.4477, 0.3616], ["Os", "2i", 0.0173, 0.052, 0.1824], ["Os", "2i", 0.12, 0.318, 0.7985], ["Se", "2i", 0.1652, 0.6788, 0.9161], ["Se", "2i", 0.2168, 0.788, 0.5114], ["O", "1a", 0, 0, 0], ["O", "2i", 0.0468, 0.1305, 0.7996], ["O", "2i", 0.0794, 0.1332, 0.3749], ["O", "2i", 0.1067, 0.2573, 0.1776], ["O", "2i", 0.1359, 0.2819, 0.6083], ["O", "2i", 0.1679, 0.3824, 0.9942], ["O", "2i", 0.198, 0.5266, 0.7959], ["O", "2i", 0.2554, 0.6407, 0.5503], ["O", "2i", 0.3757, 0.6752, 0.2015], ["O", "2i", 0.4769, 0.9392, 0.8126]], "relaxed_in": "r²SCAN", "before_relaxation": {"source": "a guess, made by putting other elements into another crystal's structure, and relaxing or resizing it with learned potentials", "space_group": "P-1", "cell": {"a": 3.731, "b": 9.884, "c": 10.758, "alpha": 105.77, "beta": 90.07, "gamma": 97.71}, "sites": [["Na", "2i", 0.2869, 0.4513, 0.3625], ["Os", "2i", 0.0176, 0.0497, 0.1822], ["Os", "2i", 0.1238, 0.3206, 0.8003], ["Se", "2i", 0.1646, 0.68, 0.916], ["Se", "2i", 0.2167, 0.7898, 0.5105], ["O", "1a", 0, 0, 0], ["O", "2i", 0.0509, 0.1329, 0.8024], ["O", "2i", 0.071, 0.1229, 0.3759], ["O", "2i", 0.1071, 0.2554, 0.1798], ["O", "2i", 0.1363, 0.2845, 0.6076], ["O", "2i", 0.1714, 0.3843, 0.9969], ["O", "2i", 0.2013, 0.5266, 0.7952], ["O", "2i", 0.2595, 0.6442, 0.5549], ["O", "2i", 0.3719, 0.6711, 0.1999], ["O", "2i", 0.4757, 0.938, 0.8114]]}}, "notes_on_the_results": {"notes": ["Through its 10 O, Na shares faces with 2 Na and 2 Os, edges with 2 Na, 1 Os and 3 Se, and corners with 3 Se. Through its 6 O, Os1 shares an edge with 1 Na, and corners with 4 Os (Os–O–Os 175 to 180°) and 2 Se. Through its 6 O, Os2 shares faces with 2 Na, and corners with 3 Os (Os–O–Os 175 to 176°) and 3 Se. Through its 3 O, Se1 shares an edge with 1 Na, and corners with 1 Na and 3 Os. Through its 3 O, Se2 shares edges with 2 Na, and corners with 2 Na and 2 Os.", "Without a U, the gap in r²SCAN of a compound with moments on an open d shell can be several times too narrow."]}, "run_times": {"relaxation_and_ground_state": ["The learned potential PET-MAD, first guess at the structure, which DFT may not use (29 atoms): 18 s on 4 vCPUs (AMD EPYC).", "r²SCAN single point, 42 runs: from 15 s (29 atoms, 24 k-points, spin-polarised) to 3.4 min (29 atoms, 280 k-points, spin-polarised) on 16 vCPUs, summing to 46 min.", "r²SCAN relaxation, 10 runs (spin-polarised): from 89 s (58 atoms, 36 k-points, 7 steps) to 5.8 min (29 atoms, 280 k-points, 7 steps) on 16 vCPUs (Intel Xeon), summing to 29 min.", "r²SCAN single point, 6 runs (58 atoms, spin-polarised, light settings): from 69 s to 5.7 min (both of those: 45 k-points) on 16 vCPUs, summing to 20 min.", "r²SCAN single point (58 atoms, 48 k-points, spin-polarised, light settings): 28 min on 32 vCPUs (Intel Xeon).", "r²SCAN single point with band energies, 3 runs (58 atoms, spin-polarised): from 77 s (24 k-points, bands at 13 k-points) to 2.9 min (60 k-points, bands at 21 k-points) on 16 vCPUs, summing to 6.4 min.", "r²SCAN+SOC single point with band energies (58 atoms, 24 k-points, bands at 13 k-points): 2.3 min on 16 vCPUs (Intel Xeon).", "Together these used 43 vCPU-hours."]}}